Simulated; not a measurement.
{"formula": "LaY5Se6", "space_group": "C2/m", "property": "optical response and colour of a metal", "method": {"name": "r²SCAN", "program": "dft", "known_error": "In our tests on 21 metals, its reflectance near 633 nm missed the measured one by 4 percentage points in the median, but by 19 to 28 in copper, TiN and AuAl₂, and in an earlier test by 38 in VN."}, "notes": ["The spectrum is that of independent particles, without local fields or spin–orbit coupling. The free electrons' damping isn't calculated, but taken as 0.1 eV. The transitions between bands are smeared by 0.1 eV, and their lifetimes, which would smooth peaks and dips, are left out.", "A reflectance is a flat surface's at normal incidence, and the colour is that of its mirror reflection in daylight. They and ε are means over polarisations. The film is free-standing and has that mean ε, and the sunlight is AM1.5G. The sphere is far smaller than the wavelength, and a value for a range is a mean over photon energy. The dip is the lowest clear local minimum from 390 to 750 nm, and its place is only rough.", "r²SCAN misplaces the f levels of La, so the transitions from or to them are unreliable.", "The lowest plasmon is taken as the first energy at which ε₁ rises through zero with an ε₂ under 2, or under 5 if that zero is sharp. The strongest peak of energy loss can lie far higher."], "structure": {"cell": {"a": 7.129, "b": 12.345, "c": 7.123, "beta": 109.49}, "sites": [["La", "2a", 0, 0, 0], ["Y", "2d", 0, 0.5, 0.5], ["Y", "4g", 0, 0.3334, 0], ["Y", "4h", 0, 0.1609, 0.5], ["Se", "4i", 0.2604, 0, 0.7471], ["Se", "8j", 0.2418, 0.3274, 0.7422]], "relaxed_in": "r²SCAN", "starting_structure": "a calculated one from the Alexandria database"}, "values": {"unscreened_plasma_energy_of_free_electrons_eV": 5.49, "least_unscreened_plasma_energy_over_polarisations_eV": 5.31, "polarisation_of_plasmon_and_onset": "none, as they are those of the mean ε", "lowest_plasmon_eV": 2.73, "interband_onset_eV": null, "width_of_clear_window_above_plasmon_eV": 0.0, "reflectance_percent": {"450 nm": 18, "550 nm": 51, "633 nm": 68, "650 nm": 70}, "permittivity_at_633_nm": {"ε1": -4.5, "ε2": 2.7}, "dip_in_reflectance": {"wavelength_nm": 390, "reflectance_percent": 6}, "interband_ε2": {"0.5 eV": 13, "0.75 eV": 4.4, "1 eV": 2.9, "1.25 eV": 2.3, "1.5 eV": 2.1, "2 eV": 2.3, "3 eV": 1.3, "5 eV": 6.2}, "plasmonic_quality_−ε1/ε2_at_633_nm": 1.7, "colour_CIELAB": {"L*": 77, "a*": 1, "b*": 43, "C*": 43}, "sunlight_absorbed_by_an_opaque_piece_percent": 32, "daylight_through_a_10_nm_film_percent": 75, "width_of_hyperbolic_range_eV": 0.0, "absorption_of_a_small_sphere_in_water_um2_per_um3": {"400 to 700 nm": 52, "700 to 1350 nm": 6.5}, "mean_interband_ε2_from_800_to_2500_nm": 3.9}, "ground_state": {"method": "r²SCAN", "program": "dft", "energy_above_hull_meV_per_atom": 8, "magnetic_order": "none"}, "notes_on_the_results": {"notes": ["The free electrons' plasma energy is 5.49 eV (5.6 at 48° from c, 5.5 at 29° from a and 5.3 along b). With the transitions between bands, the lowest plasmon lies at 2.73 eV, where the mean ε₁ rises through zero and ε₂, with the free electrons' part, is 1.8.", "Up to 8 eV, the mean ε₂ of the transitions between bands has a local peak of 8.3 at 6.1 eV. It is already over 1 at 0.3 eV, the lowest energy that is looked at, so no onset is given. But it falls under 1 higher up. Counting only energies below 5 eV, it stays there longest from 3.37 eV, and that stretch ends at 3.62 eV. It is over 1 at the plasmon, so no clear window, in which it would stay under 1, opens there.", "At 633 nm, depending on the polarisation, the reflectance runs from 65 to 70%, a contrast of 5 points.", "Between 0.5 and 5 eV, a small sphere of it in water absorbs with its most prominent peak at 2.13 eV, where its cross-section for each volume is 88 μm² per μm³ and ε is −3.1 + 2.4i for the polarisation that absorbs most. The sphere's plasmon needs ε₁ near −3.5 and a small ε₂."]}, "run_times": {"this_property": ["r²SCAN single point with independent-particle optics (12 atoms, 6×6×6 k-mesh, 203 bands, k·p interpolation between the k-points): 84 s on 16 vCPUs (AMD EPYC)."]}}